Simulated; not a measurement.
{"formula": "C18H30Cl2O2P2PtS2", "space_group": "P-1", "property": "refractive index and optical absorption", "method": {"name": "r²SCAN+rVV10 by independent particles, moved to HSE06's gap, without excitons, local fields, phonons or spin–orbit coupling", "program": "dft", "known_error": "In our tests on three crystals of molecules or rare-gas atoms the refractive index was 6 to 9% too high, partly because their relaxed cells are denser than the measured ones."}, "notes": ["If p, d or f levels of Pt form a band edge, spin–orbit coupling mixes them, which can shrink the spread between polarisations.", "If this gap lies between the filled and the empty d levels of Pt, excitations within that shell can absorb light far below it.", "The onsets rest on HSE06's gap, which is too narrow in such crystals, and leave out excitons, which lower a real edge and so take back much of that error, or reverse it. In our two tests, that gap lay 0.3 and 0.4 eV above the measured edge of absorption.", "Coordinates of k are in the reciprocal axes of the conventional cell.", "The remaining notes are on the crystal's structure and ground state.", "In a crystal of molecules, the gap in r²SCAN+rVV10 was typically 35 to 45% narrower than by G₀W₀ in our tests."], "values": {"refractive_index_at_long_wavelengths": 1.82, "electronic_permittivity": 3.32, "refractive_index_at_589_nm": 1.87, "refractive_index_at_589_nm_by_polarisation": {"at 47° from a": 1.73, "at 38° from b": 1.9, "nearly perpendicular to the ab plane": 1.98}, "birefringence_at_long_wavelengths": 0.2, "birefringence_at_589_nm": 0.242, "abbe_number": 22, "onset_of_direct_absorption_at_1_per_μm_eV": 3.9, "onset_above_band_gap_eV": 0.08, "onset_of_direct_absorption_at_10_per_μm_eV": 3.91, "direct_absorption_at_589_nm_per_μm": 0, "efficiency_of_an_ideal_solar_cell_0.5_μm_thick_by_direct_absorption_percent": 0.1}, "structure": {"cell": {"a": 7.833, "b": 8.097, "c": 9.477, "alpha": 106.29, "beta": 97.62, "gamma": 99.58}, "sites": [["Pt", "1a", 0, 0, 0], ["H", "2i", -0.0145, 0.3645, 0.5017], ["H", "2i", 0.0713, 0.2591, 0.7332], ["H", "2i", 0.1332, 0.6838, 0.8482], ["H", "2i", 0.1462, 0.4769, 0.0323], ["H", "2i", 0.2215, 0.6383, 0.3176], ["H", "2i", 0.2719, 0.3211, 0.9581], ["H", "2i", 0.2987, 0.8785, 0.6574], ["H", "2i", 0.2379, 0.031, 0.8051], ["H", "2i", 0.3434, 0.5483, 0.4385], ["H", "2i", 0.3756, 0.5452, 0.0497], ["H", "2i", 0.4519, 0.6616, 0.33], ["H", "2i", 0.4149, 0.5765, 0.7901], ["H", "2i", 0.4487, 0.077, 0.7591], ["H", "2i", 0.4623, 0.2045, 0.1226], ["H", "2i", 0.4999, 0.2983, 0.3198], ["C", "2i", 0.0747, 0.2768, 0.5056], ["C", "2i", 0.1217, 0.2203, 0.6305], ["C", "2i", 0.1506, 0.2054, 0.3859], ["C", "2i", 0.2333, 0.1056, 0.6074], ["C", "2i", 0.2719, 0.4372, 0.0507], ["C", "2i", 0.3074, 0.4018, 0.2011], ["C", "2i", 0.3092, 0.0187, 0.7123], ["C", "2i", 0.3307, 0.5725, 0.3301], ["C", "2i", 0.4725, 0.3255, 0.2136], ["P", "2i", 0.1107, 0.2445, 0.2092], ["O", "2i", 0.0322, 0.6332, 0.7645], ["S", "2i", 0.2799, 0.067, 0.43], ["Cl", "2i", 0.2327, 0.8736, 0.0593]], "relaxed_in": "r²SCAN+rVV10", "starting_structure": "a measured one from the Crystallography Open Database"}, "ground_state": {"method": "r²SCAN+rVV10", "program": "dft", "energy_above_hull_meV_per_atom": 104, "magnetic_order": "none"}, "notes_on_the_results": {"notes": ["Every transition is moved up by 0.82 eV, which makes the least direct gap 3.90 eV, as in HSE06. The band gap in HSE06 is 3.82 eV, and without phonons nothing is absorbed between the two.", "The transition across r²SCAN+rVV10's least direct gap, at a point near k = (0.26, 0.19, −0.38), is allowed: its Kane energy 2|p|²/m is 1.08 eV, as a mean over polarisations.", "Some polarisation reaches 1 per μm at 3.90 eV, and at 4.58 eV all of them do, a spread of 0.68 eV. The first polarisation lies nearly perpendicular to the ab plane and the last at 55° from b, 54° apart. In between, the strongest absorption falls back to 1.2 per μm, at 4.44 eV.", "Up to 11 eV, the mean ε₂, smoothed by 0.1 eV, has 5 peaks, of which the lowest in energy and the most prominent are 2.1 at 4.0 eV, 2.9 at 4.9 eV, 1.7 at 6.0 eV and 3.0 at 6.8 eV."]}, "run_times": {"this_property": ["HSE06 single point with band energies (57 atoms, 12 k-points, bands at 8 k-points): 18 s on 16 vCPUs (AMD EPYC).", "r²SCAN+rVV10 single point with independent-particle optics (57 atoms, 36 k-points, 18-point k-mesh for the optics, 226 bands, k·p interpolation between the k-points): 27 s on 16 vCPUs (AMD EPYC).", "r²SCAN+rVV10 single point with independent-particle optics (57 atoms, 36 k-points, 1 k-point for the optics, 85 empty bands): 25 s on 16 vCPUs (AMD EPYC).", "Together these used 19 vCPU-minutes."]}}